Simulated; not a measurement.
{"formula": "K2YNb5O15", "space_group": "Cmmm", "property": "orbital make-up of the electronic states", "method": {"name": "r²SCAN, with Löwdin's projections of the states", "program": "our DFT code", "known_error": "In our tests on 61 crystals, our DFT code and VASP agreed within 0.05 eV on a centre and 1 point on a share nine times in ten, but another choice of orbitals often changes a share by 10 to 60% of itself, and typically moves a centre by 0.1 eV, or by 0.3 for an early metal's d and 0.7 for a metal's p."}, "notes": ["Our DFT code projects the states on free atoms' orbitals, made orthogonal by Löwdin's method, and our own script averages over energy, so counts and shares are approximate.", "A shell's centre is the mean energy of the middle 80% of its filled states, over all its element's atoms, and its marks are the means around their 10% and 90% points. Its count includes its share of the bonds, so a formally empty shell has one too.", "What a shell has below the lowest energy that is counted, as in the 2s bands of N, O and F, is left out, so its count can be short.", "Energies are from the valence-band top, and states are counted down to −12 eV, or −17 for K 3p. A shell may have gaps between its marks, so its centre is a mean and needn't be a level. Weight in a distant band can pull a mark far out, and the centre too.", "The shares of the highest filled and the lowest empty state are means over any states that are degenerate with them. Those within 0.3 eV can differ, since a flatter band nearby can outweigh that state.", "The rest of the states lies in shells that aren't named, such as most elements' outer s, or in no orbital, as between the atoms. Most metals' empty p shells aren't projected on, so their neighbours' counts and shares take in part of that weight.", "The d shell of Y is wide enough to take in part of the neighbours' states, so its weight in the filled states can be too high.", "The remaining notes are on the crystal's structure and ground state.", "The gap in r²SCAN is typically 20 to 30% too narrow, by our tests."], "structure": {"cell": {"a": 10.312, "b": 15.271, "c": 3.918}, "sites": [["K", "4i", 0, 0.2995, 0], ["Y", "2a", 0, 0, 0], ["Nb", "2c", 0.5, 0, 0.5], ["Nb", "8q", 0.1891, 0.1296, 0.5], ["O", "2b", 0.5, 0, 0], ["O", "4f", 0.25, 0.25, 0.5], ["O", "4h", 0.128, 0, 0.5], ["O", "4j", 0, 0.1617, 0.5], ["O", "8p", 0.1639, 0.1162, 0], ["O", "8q", 0.1346, 0.4073, 0.5]], "relaxed_in": "r²SCAN", "starting_structure": "a calculated one from the Materials Project"}, "values": {"filled_shells": {"K 3p": {"electrons_per_atom": 6.0, "centre_eV": -11.85, "lower_mark_eV": -11.9, "upper_mark_eV": -11.8}, "Y 4d": {"electrons_per_atom": 1.1, "centre_eV": -3.33, "lower_mark_eV": -5.0, "upper_mark_eV": -1.5}, "Nb 4d": {"electrons_per_atom": 2.5, "centre_eV": -4.02, "lower_mark_eV": -5.5, "upper_mark_eV": -2.1}, "O 2p": {"electrons_per_atom": 4.9, "centre_eV": -2.56, "lower_mark_eV": -4.9, "upper_mark_eV": -0.8}}, "shares_within_0.3_eV_of_the_valence_band_top_percent": {"O 2p": 98, "Nb 4d": 1, "the rest": 1}, "shares_within_0.3_eV_of_the_conduction_band_bottom_percent": {"Nb 4d": 93, "O 2p": 6, "the rest": 1}, "shares_of_the_highest_filled_state_percent": {"O 2p": 99, "Nb 4d": 1, "the rest": 1}, "shares_of_the_lowest_empty_state_percent": {"Nb 4d": 98, "O 2p": 2}}, "ground_state": {"method": "r²SCAN", "program": "our DFT code", "energy_above_hull_meV_per_atom": 17, "magnetic_order": "none"}, "notes_on_the_results": {"notes": ["The highest energy at which K 3p holds most of the states is −11.74 eV, and the next band begins 5.90 eV above that."]}, "run_times": {"this_property": ["Our DFT code, r²SCAN single point with density of states (23 atoms, 63 k-points, 686-point k-mesh for the density of states): 29 s on 16 vCPUs (AMD EPYC)."]}}